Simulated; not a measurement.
{"formula": "Sr3LaCr2Mo2O12", "space_group": "Pm", "property": "magnetic ground state among collinear orders", "method": {"name": "r²SCAN+U (U = 1 eV on Cr and 2.7 eV on Mo)", "program": "dft", "known_error": "On oxides and halides with a U in our tests, it told rightly whether a magnet has a net moment or is an antiferromagnet in 158 of 184, missed measured ordered moments by 0.3 μB on average, and gave an order to 10 of 11 that really have none. Its competing phases and elements may have used one too. Put on one zero, their energies agreed within 0.13 meV per atom in nine of ten, but about one magnetic run in fifty ended in another state."}, "notes": ["The moments are spins alone, and a site's is that within a sphere whose radius is about 0.4 of its atom's shortest bond. That holds only a third to three quarters of a 4d or 5d ion's spin.", "A label such as Cr1 counts that element's sites, in the structure's order.", "The gap in r²SCAN+U may be too narrow, but a U on Mo or W can also open a gap in a crystal that is really a metal."], "caution": "Some of these results are doubtful; see the notes after them.", "values": {"magnetic_order": "ferrimagnetic", "kind_of_order_is_decided_in_this_method": true, "net_moment_μB_per_formula_unit": 3.0, "magnetisation_T": 0.14, "site_moments_μB": {"Cr1": 2.32, "Cr2": 2.31, "Mo1": -0.52, "Mo2": -1.01}, "list_of_orders": [{"order": "the ground state's order (spins opposed in all of the Cr2–Mo2 pairs at 3.87 Å, all of the Cr1–Mo1 pairs at 3.87 Å, all at 3.89 Å and all of the Cr2–Mo1 pairs at 3.97 Å)", "energy_meV_per_magnetic_atom": -92}, {"order": "spins opposed in all of the Cr2–Mo2 pairs at 3.87 Å, all of the Cr1–Mo1 pairs at 3.87 Å, none at 3.89 Å and all of the Cr2–Mo1 pairs at 3.97 Å", "energy_meV_per_magnetic_atom": -86}, {"order": "spins opposed in none of the Cr2–Mo2 pairs at 3.87 Å, none of the Cr1–Mo1 pairs at 3.87 Å, all at 3.89 Å and all of the Cr2–Mo1 pairs at 3.97 Å", "energy_meV_per_magnetic_atom": -81}, {"order": "parallel spins", "energy_meV_per_magnetic_atom": 0}]}, "structure": {"cell": {"a": 5.616, "b": 5.566, "c": 7.787, "beta": 90.37}, "sites": [["Sr", "1a", 0, 0, 0], ["Sr", "1a", 0.0051, 0, 0.497], ["Sr", "1b", 0.4949, 0.5, 0.499], ["La", "1b", 0.5036, 0.5, 0.0006], ["Cr", "1a", 0.5002, 0, 0.2483], ["Cr", "1b", 1.0001, 0.5, 0.7491], ["Mo", "1a", 0.4987, 0, 0.7469], ["Mo", "1b", 1.0013, 0.5, 0.2511], ["O", "1a", 0.4535, 0, 0.994], ["O", "1a", 0.5491, 0, 0.5062], ["O", "1b", 0.0713, 0.5, 0.9954], ["O", "1b", 0.9412, 0.5, 0.5038], ["O", "2c", 0.251, 0.2509, 0.7239], ["O", "2c", 0.2564, 0.249, 0.2719], ["O", "2c", 0.7419, 0.2516, 0.2174], ["O", "2c", 0.7448, 0.2557, 0.7851]], "relaxed_in": "r²SCAN+U (U = 1 eV on Cr and 2.7 eV on Mo)", "starting_structure": "a calculated one from the Materials Project"}, "ground_state": {"method": "r²SCAN+U", "program": "dft", "energy_above_hull_meV_per_atom": 15}, "notes_on_the_results": {"notes": ["By their coarse meshes of k-points, the list's energies can be several meV off.", "Spins are opposed in all of the Cr2–Mo2 pairs at 3.88 Å and in all of the Cr1–Mo1 pairs at 3.88 Å. The pairs that O bridges at over 140° are Cr–O–Mo at 3.88 to 3.96 Å (157 to 170°), all opposed.", "This is the lowest state found from 49 collinear starts. The list's distances and energies, per Cr or Mo atom, are from rougher runs with fewer k-points, on the structure relaxed from parallel spins. With the two compared states relaxed and with the full k-points, this state lies 98 meV per Cr or Mo atom below parallel spins. The list leaves out further states, from −75 up.", "The electrons with a U may settle in several states, and this is the lowest that a search found in this cell."]}}